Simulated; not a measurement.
{"formula": "Cs8HfMo6O24", "space_group": "C2/m", "property": "relaxed structure and formation energy", "method": {"name": "r²SCAN", "program": "dft", "known_error": "On oxides and halides in our tests, it missed measured formation enthalpies by 0.07 eV per atom and volumes by 1% on average. Its competing phases and elements may have used any of our builds. Put on one zero, their energies agreed within 0.13 meV per atom in nine of ten, but about one magnetic run in fifty ended in another state."}, "notes": ["A learned potential took the relaxation's first steps, and DFT finished it. No distortion of lower symmetry was looked for, except any that an order of spins or orbitals brings, so the crystal may be unstable against one.", "The values with spin–orbit coupling rest on a further run, with no atom moved. All the others leave it out.", "The hull is built from a list of measured and predicted phases of these elements, in the same method. Most of those were relaxed by a learned potential and then loosely by DFT, which in a few left the potential's cell as it was.", "In our tests the cohesive energies of 22 transition metals missed by 0.4 eV per atom on average, and a compound carries its elements' errors in proportion.", "A label such as Cs1 counts that element's sites, in the structure's order.", "The formation energy is relative to bcc Cs, hcp Hf, bcc Mo and O₂ molecules.", "Our list of phases has no other structure of this formula, so none was compared.", "In a wide-gap oxide of Ti, V, Nb, Ta, Mo or W, the gap in r²SCAN is typically 0 to 15% below the measured edge of absorption, by our tests."], "values": {"formation_energy_eV_per_atom": -2.394, "energy_above_hull_meV_per_atom": 0, "cohesive_energy_eV_per_atom": 5.31, "band_gap_eV": 4.49, "gap_is_direct": false, "least_direct_gap_eV": 4.51, "density_g_per_cm3": 4.57, "volume_Å3_per_atom": 20.51, "magnetic_order": "none", "formation_energy_with_spin_orbit_eV_per_atom": -2.393, "band_gap_with_spin_orbit_eV": 4.49, "least_direct_gap_with_spin_orbit_eV": 4.5, "dimensions_of_bonding": 3, "is_polar": false, "nearest_neighbours_Å": {"Mo–O": 1.74, "Hf–O": 2.08, "Cs–O": 2.91}, "neighbours": {"Cs1": "10 O at 3.06 to 3.53 Å [2 more O at 4.10 Å]", "Cs2": "8 O at 2.91 to 3.41 Å [2 more O at 4.02 Å]", "Cs3": "10 O at 2.97 to 3.85 Å", "Hf": "6 O (4 at 2.08 and 2 at 2.10 Å) [HfO₆ octahedron, angles 86 to 94°]", "Mo1 and Mo2": "4 O at 1.74 to 1.85 Å [MoO₄ tetrahedron]", "O1": "1 Mo at 1.85 Å, 1 Hf at 2.10 Å (Mo–O–Hf 144°) and 1 Cs at 3.26 Å", "O2": "1 Mo at 1.74 Å and 3 Cs (1 at 2.91 and 2 at 3.53 Å)", "O3 and O5": "1 Mo at 1.75 Å and 4 Cs at 3.10 to 3.47 Å", "O4": "1 Mo at 1.84 Å, 1 Hf at 2.08 Å (Mo–O–Hf 144°) and 2 Cs at 3.41 and 3.74 Å", "O6 and O7": "1 Mo at 1.74 to 1.75 Å and 3 Cs at 2.97 to 3.47 Å"}, "shortest_distances_of_other_pairs_Å": {"Hf–Mo": 3.74, "Cs–Cs": 3.81, "Cs–Mo": 3.89}, "lowest_mixture_of_other_formulas": [{"formula": "Cs2Mo2O7", "space_group": "P2_1/c", "share_of_atoms": 0.564, "formation_energy_eV_per_atom": -2.251}, {"formula": "Cs2MoO4", "space_group": "Pnma", "share_of_atoms": 0.359, "formation_energy_eV_per_atom": -2.291, "structure_is_from": "the Materials Project"}, {"formula": "HfO2", "space_group": "P2_1/c", "share_of_atoms": 0.077, "formation_energy_eV_per_atom": -3.802, "structure_is_from": "the Materials Project"}], "energy_above_that_mixture_meV_per_atom": -10}, "structure": {"cell": {"a": 10.402, "b": 19.479, "c": 8.347, "beta": 108.91}, "sites": [["Cs", "4g", 0, 0.3357, 0], ["Cs", "4i", 0.2121, 0, 0.1489], ["Cs", "8j", 0.1916, 0.3268, 0.6111], ["Hf", "2c", 0, 0, 0.5], ["Mo", "4i", 0.379, 0, 0.7036], ["Mo", "8j", 0.1011, 0.1535, 0.7815], ["O", "4i", 0.2095, 0, 0.5386], ["O", "4i", 0.3528, 0, 0.899], ["O", "8j", 0.0096, 0.2238, 0.2742], ["O", "8j", 0.0141, 0.0741, 0.6849], ["O", "8j", 0.0256, 0.4277, 0.3126], ["O", "8j", 0.1691, 0.1453, 0.0022], ["O", "8j", 0.2341, 0.171, 0.7039]], "relaxed_in": "r²SCAN", "before_relaxation": {"source": "a calculated one from the Materials Cloud three-dimensional crystals database, as copied in the data set Massive Atomic Diversity", "space_group": "C2/m", "cell": {"a": 10.298, "b": 19.374, "c": 8.272, "beta": 108.71}, "sites": [["Cs", "4g", 0, 0.338, 0], ["Cs", "4i", 0.2155, 0, 0.1514], ["Cs", "8j", 0.1921, 0.3259, 0.6125], ["Hf", "2c", 0, 0, 0.5], ["Mo", "4i", 0.3804, 0, 0.7026], ["Mo", "8j", 0.103, 0.1535, 0.7841], ["O", "4i", 0.21, 0, 0.5362], ["O", "4i", 0.3533, 0, 0.9], ["O", "8j", 0.0085, 0.2245, 0.2677], ["O", "8j", 0.0145, 0.0741, 0.6852], ["O", "8j", 0.0227, 0.427, 0.3125], ["O", "8j", 0.1738, 0.1437, 0.0065], ["O", "8j", 0.2364, 0.1722, 0.7037]]}}, "notes_on_the_results": {"notes": ["Through its 6 O, Hf shares corners with 6 Mo. Through its 4 O, each Mo shares a corner with 1 Hf. That count leaves out Cs.", "The relaxed crystal is itself among the listed phases, one built by analogy with a form of Rb₈HfMo₆O₂₄.", "No moments survive from a start with parallel spins.", "The band gap is indirect, from the zone-boundary point k = (0, 1, 0) to the zone-boundary point k = (0.5, 0.5, 0). The least direct gap lies at the zone-boundary point k = (0.5, 0.5, 0). Here k is in the reciprocal axes of the conventional cell."]}, "run_times": {"relaxation_and_ground_state": ["The learned potential PET-MAD, first guess at the structure, which DFT may not use (39 atoms): 21 s on 4 vCPUs (AMD EPYC).", "r²SCAN single point, 2 runs (39 atoms): 14 s (12 k-points, spin-polarised) and 18 s (48 k-points) on 16 vCPUs (AMD EPYC).", "r²SCAN single point (39 atoms, 12 k-points): 28 s on 4 vCPUs (AMD EPYC).", "r²SCAN relaxation (39 atoms, 12 k-points, 6 steps): 21 s on 16 vCPUs (AMD EPYC).", "r²SCAN single point with band energies, 2 runs (39 atoms, 12 k-points): 22 s (bands at 30 k-points) and 34 s (bands at 45 k-points) on 16 vCPUs (AMD EPYC).", "r²SCAN+SOC single point with band energies (39 atoms, 12 k-points, bands at 12 k-points): 35 s on 16 vCPUs (AMD EPYC).", "Together these used 42 vCPU-minutes."]}}